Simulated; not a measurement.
{"formula": "Sc12Cr5C15", "space_group": "P-62m", "property": "plasma frequency and Fermi velocity", "method": {"name": "r²SCAN", "program": "The DFT code and BoltzTraP2 26.3.1", "known_error": "In our tests on 28 metals, its plasma frequencies missed the measured ones by 13% in the median and were mostly too high, most of all in the magnets Fe and FeSn, at 1.7 and 2.6 times the measured."}, "notes": ["BoltzTraP2 interpolated the bands from 240 irreducible k-points. The sums over the Fermi surface are at 300 K, without spin–orbit coupling. The plasma frequency is Drude's, unscreened. All electrons are taken to have one mean free path λ, which isn't calculated. Correlations that make electrons heavier are left out.", "These are the figures of the magnetic order that is given, and can change much with that order.", "The remaining notes are on the crystal's structure and ground state.", "r²SCAN puts the magnetic metals Cr, Fe and Co too low in energy beside many of their compounds, so one that has been made can seem unstable, most of all where that element is among its competing phases.", "r²SCAN can give a metal moments that are too large, or that the real one lacks, and can choose the wrong order."], "caution": "The crystal's structure or ground state is in some doubt; see the notes after the results.", "structure": {"cell": {"a": 10.076, "c": 4.693}, "sites": [["Sc", "3f", 0.213, 0, 0], ["Sc", "3f", 0.5654, 0, 0], ["Sc", "6k", 0.1851, 0.4541, 0.5], ["Cr", "2c", "1/3", "2/3", 0], ["Cr", "3g", 0.8527, 0, 0.5], ["C", "3g", 0.2141, 0, 0.5], ["C", "3g", 0.5368, 0, 0.5], ["C", "3g", 0.6691, 0, 0.5], ["C", "6j", 0.1918, 0.4676, 0]], "relaxed_in": "r²SCAN", "starting_structure": "a guess, made by putting other elements into a known structure and scaling its cell"}, "values": {"plasma_frequency_eV": 1.65, "rms_fermi_velocity_1e5_m_per_s": 2.35, "resistivity_times_mean_free_path_1e-16_ohm_m2": 44.3, "lowest_plasma_frequency_eV": 1.23, "highest_plasma_frequency_eV": 2.28, "resistivity_times_mean_free_path_along_best_axis_1e-16_ohm_m2": 22.9, "resistivity_times_mean_free_path_along_worst_axis_1e-16_ohm_m2": 83.5, "spin_polarisation_of_current_percent": -4}, "ground_state": {"method": "r²SCAN", "program": "dft", "energy_above_hull_meV_per_atom": 102, "magnetic_order": "ferromagnetic"}, "notes_on_the_results": {"notes": ["The plasma frequency is 1.23 eV in the ab plane and 2.28 along c, with a root mean square of 1.65.", "The resistivity times λ is 83.5 × 10⁻¹⁶ Ω m² in the ab plane and 22.9 along c, with a harmonic mean of 44.3.", "The mean plasma frequency is 1.14 eV for the majority spin and 1.19 eV for the minority spin, which add in squares. In these sums the two spins have 0.10 and 0.14 states per eV and atom, with root-mean-square velocities of 2.52 and 2.22 × 10⁵ m/s. With one relaxation time, the current's spin polarisation is 4%, in favour of the minority spin.", "The remaining notes are on the crystal's structure and ground state.", "In its magnetic order, a distortion shifts atoms by up to 0.03 Å, which is averaged out in the structure that is given."]}, "run_times": {"this_property": ["r²SCAN single point with band energies, 5 runs (32 atoms, 300 k-points, spin-polarised): from 4.2 min (bands at 42 k-points) to 19 min (bands at 320 k-points) on 16 vCPUs (Intel Xeon), summing to 52 min.", "BoltzTraP2, band interpolation and Boltzmann transport, 3 runs (32 atoms): from 3 s (16 bands, 240 irreducible k-points) to 5 s (14 bands, 96 irreducible k-points) on 4 vCPUs (AMD EPYC), summing to 12 s.", "Together these used 14 vCPU-hours."]}}